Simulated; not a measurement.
{"formula": "Bi2ZnO4", "space_group": "C2/m", "property": "Seebeck coefficient against doping and temperature", "of": {"carriers": "holes"}, "method": {"name": "Boltzmann equation at a constant relaxation time, on r²SCAN's bands with spin–orbit coupling", "program": "The DFT code and BoltzTraP2 26.3.1", "known_error": "In our only tests with gaps over 1 eV in r²SCAN, on three oxides and TiCoSb, whose gaps reach 2.2 eV, it fell short of all 14 measured coefficients, typically by a third."}, "notes": ["BoltzTraP2 interpolated the bands from 319 k-points that symmetry leaves distinct, and misses further points near the edges by about 1 meV.", "Each mass is that of one parabolic band with as many holes and the same conductivity or Seebeck coefficient.", "The values without an axis are for grains of all orientations side by side. In so low a symmetry the axes are the conductivity's principal ones, which are found anew at each doping and temperature.", "While one sign of carrier conducts, the coefficient depends on how the relaxation time changes with energy, and not on its length. The second set of values has scattering in proportion to the density of states, which in doped crystals missed measurements by more, nearly always falling short, and sometimes had the wrong sign.", "Doping only moves the Fermi level in the static crystal's bands, which is crude at 10²¹ per cm³. Phonon drag and polarons are left out, and whether the crystal can be so doped or so heated isn't calculated.", "The remaining notes are on the crystal's structure and ground state.", "The gap of an oxide of Zn, Cd, In or tetravalent Sn in r²SCAN is often half the real one."], "caution": "The crystal's structure or ground state is in some doubt; see the notes after the results.", "structure": {"cell": {"a": 10.321, "b": 3.416, "c": 6.657, "beta": 116.09}, "sites": [["Bi", "4i", 0.2024, 0, 0.7278], ["Zn", "2a", 0, 0, 0], ["O", "4i", 0.1691, 0, 0.2997], ["O", "4i", 0.376, 0, 0.0575]], "relaxed_in": "r²SCAN", "starting_structure": "a calculated one from the Materials Project"}, "values": {"net_doping_per_cm3": [1e+18, 1e+19, 1e+20, 1e+21], "seebeck_coefficient_microvolt_per_K": {"300 K": [503, 307, 133, 52], "600 K": [611, 414, 228, 114], "900 K": [701, 504, 313, 168]}, "seebeck_coefficient_with_scattering_by_density_of_states_microvolt_per_K": {"300 K": [445, 252, 85, -7], "600 K": [536, 339, 152, 10], "900 K": [600, 402, 209, 47]}, "seebeck_coefficient_by_axis_microvolt_per_K": {"best conducting": {"300 K": [506, 311, 137, 62], "600 K": [622, 424, 239, 124], "900 K": [713, 515, 324, 173]}, "second": {"300 K": [497, 302, 126, 46], "600 K": [599, 402, 215, 110], "900 K": [690, 492, 302, 164]}, "third": {"300 K": [507, 312, 137, 37], "600 K": [611, 414, 226, 97], "900 K": [695, 497, 306, 159]}}, "conductivity_over_relaxation_time_1e18_per_ohm_m_s": {"300 K": [0.026, 0.25, 2.4, 17], "600 K": [0.022, 0.22, 2.1, 15], "900 K": [0.017, 0.17, 1.7, 13]}, "conductivity_over_relaxation_time_by_axis_1e18_per_ohm_m_s": {"best conducting": {"300 K": [0.031, 0.31, 3.0, 25], "600 K": [0.028, 0.28, 2.7, 23], "900 K": [0.024, 0.24, 2.3, 19]}, "second": {"300 K": [0.03, 0.29, 2.7, 16], "600 K": [0.024, 0.24, 2.2, 14], "900 K": [0.018, 0.18, 1.7, 13]}, "third": {"300 K": [0.015, 0.15, 1.5, 10], "600 K": [0.014, 0.14, 1.3, 8.9], "900 K": [0.011, 0.11, 1.0, 7.6]}}, "fermi_level_below_the_valence_band_top_eV": {"300 K": [-0.09, -0.02, 0.06, 0.25], "600 K": [-0.24, -0.11, 0.02, 0.22], "900 K": [-0.42, -0.24, -0.06, 0.17]}, "conductivity_mass_in_electron_masses": {"300 K": [1.1, 1.1, 1.2, 1.7], "600 K": [1.3, 1.3, 1.4, 1.8], "900 K": [1.6, 1.6, 1.7, 2.1]}, "seebeck_mass_in_electron_masses": {"300 K": [1.1, 1.1, 1.1, 1.8], "600 K": [1.2, 1.3, 1.3, 2.1], "900 K": [1.7, 1.7, 1.7, 2.4]}, "highest_power_factor_over_relaxation_time_1e10_W_per_m_K2_s": {"300 K": 4.6, "600 K": 20, "900 K": 37}, "doping_at_that_power_factor_per_cm3": {"300 K": 1e+21, "600 K": 1e+21, "900 K": 1e+21}, "seebeck_coefficient_at_that_power_factor_microvolt_per_K": {"300 K": 52, "600 K": 114, "900 K": 168}, "with_a_coefficient_of_at_least_100_microvolt_per_K": {"highest_power_factor_over_relaxation_time_1e10_W_per_m_K2_s": {"300 K": 4.2}, "doping_at_that_power_factor_per_cm3": {"300 K": 1e+20}, "seebeck_coefficient_at_that_power_factor_microvolt_per_K": {"300 K": 136}}, "gap_of_these_bands_eV": 2.14}, "ground_state": {"method": "r²SCAN", "program": "dft", "energy_above_hull_meV_per_atom": 61, "magnetic_order": "none"}, "notes_on_the_results": {"notes": ["The bands have a gap of 2.14 eV, against a gap of 2.23 eV without spin–orbit coupling.", "Within 0.3 eV of their top, the valence bands have maxima at the zone-boundary point k = (1, 0, −0.5) (one valley). Here k is in the reciprocal axes of the conventional cell. Valleys with a barrier of under 15 meV between them count as one.", "The highest power factor is sought among the dopings of 10¹⁷ to 10²¹ per cm³ that give the coefficient the carriers' own sign, and leave the Fermi level within 0.5 eV of the gap. At 300, 600 and 900 K it is still rising at one of those limits. At 300 K its coefficient is under 100 μV/K in size, so the carriers' own conduction of heat would leave a poor thermoelectric.", "The remaining notes are on the crystal's structure and ground state.", "The crystal's relaxation began in space group P-1 with 14 atoms in the primitive cell, and ended within 0.03 Å of the higher symmetry of space group C2/m.", "Another structure of this formula, one built by analogy with a form of ZnSb₂O₄, in space group P4_2/mbc, lies 12 meV per atom below the crystal."]}, "run_times": {"this_property": ["r²SCAN+SOC single point with band energies, 3 runs (7 atoms, 108 k-points): from 11 s (bands at 81 k-points) to 28 s (bands at 125 k-points) on 16 vCPUs (Intel Xeon), summing to 51 s.", "BoltzTraP2, band interpolation and Boltzmann transport (7 atoms, 5 bands, 319 irreducible k-points): 7 s on 4 vCPUs (AMD EPYC).", "BoltzTraP2, band interpolation and search for valleys (7 atoms, 5 bands, 319 irreducible k-points): 6 s on 4 vCPUs (AMD EPYC).", "Together these used 14 vCPU-minutes."]}}